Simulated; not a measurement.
{"formula": "Ni3GeS", "space_group": "Pmc2_1", "property": "optical response and colour of a metal", "method": {"name": "r²SCAN", "program": "dft", "known_error": "In our tests on 21 metals, its reflectance near 633 nm missed the measured one by 4 percentage points in the median, but by 19 to 28 in copper, TiN and AuAl₂, and in an earlier test by 38 in VN."}, "notes": ["The spectrum is that of independent particles, without local fields or spin–orbit coupling. The free electrons' damping isn't calculated, but taken as 0.1 eV. The transitions between bands are smeared by 0.1 eV, and their lifetimes, which would smooth peaks and dips, are left out.", "A reflectance is a flat surface's at normal incidence, and the colour is that of its mirror reflection in daylight. They and ε are means over polarisations. The film is free-standing and has that mean ε, and the sunlight is AM1.5G. The sphere is far smaller than the wavelength, and a value for a range is a mean over photon energy.", "The lowest plasmon is taken as the first energy at which ε₁ rises through zero with an ε₂ under 2, or under 5 if that zero is sharp. The strongest peak of energy loss can lie far higher. Over 8 eV ε₁ often grazes zero, so the plasmon can be many eV wide, and another zero could have counted. Its energy hasn't been tested against measurement."], "values": {"unscreened_plasma_energy_of_free_electrons_eV": 2.89, "least_unscreened_plasma_energy_over_polarisations_eV": 2.07, "polarisation_of_plasmon_and_onset": "along a", "lowest_plasmon_eV": 19.95, "interband_onset_eV": null, "reflectance_percent": {"450 nm": 52, "550 nm": 54, "633 nm": 54, "650 nm": 54}, "permittivity_at_633_nm": {"ε1": -0.83, "ε2": 19}, "interband_ε2": {"0.5 eV": 56, "0.75 eV": 43, "1 eV": 37, "1.25 eV": 27, "1.5 eV": 26, "2 eV": 19, "3 eV": 10, "5 eV": 6.5}, "plasmonic_quality_−ε1/ε2_at_633_nm": 0.04, "colour_CIELAB": {"L*": 78, "a*": -2, "b*": 2, "C*": 2}, "sunlight_absorbed_by_an_opaque_piece_percent": 43, "daylight_through_a_10_nm_film_percent": 24, "width_of_hyperbolic_range_eV": 0.0, "absorption_of_a_small_sphere_in_water_um2_per_um3": {"400 to 700 nm": 18, "700 to 1350 nm": 5.3}, "mean_interband_ε2_from_800_to_2500_nm": 37}, "structure": {"cell": {"a": 3.631, "b": 6.488, "c": 5.724}, "sites": [["Ni", "2a", 0, 0.0827, 0], ["Ni", "2a", 0, 0.3161, 0.415], ["Ni", "2b", 0.5, 0.2013, 0.6889], ["Ge", "2b", 0.5, 0.1466, 0.268], ["S", "2a", 0, 0.3688, 0.7887]], "relaxed_in": "r²SCAN", "starting_structure": "a calculated one from the Alexandria database"}, "ground_state": {"method": "r²SCAN", "program": "dft", "energy_above_hull_meV_per_atom": 40, "magnetic_order": "none"}, "notes_on_the_results": {"notes": ["The free electrons' plasma energy is 2.89 eV (3.6 along a, 2.1 along b and 2.8 along c). The plasmon is given for light polarised along a, where the crystal conducts best. That polarisation's ε₁ first rises through zero at 1.34 eV, but with an ε₂ of 24 that is too damped to count as a plasmon. The lowest zero that is sharp, or has little loss, is the plasmon at 19.95 eV. By axis, the lowest plasmons are: none under 8 eV (a zero at 1.34 eV is too damped) along a, none under 8 eV (a zero at 0.20 eV is too damped) along b and 7.34 eV (a zero at 0.33 eV is too damped) along c.", "For light polarised along a, the ε₂ of the transitions between bands is already over 1 at 0.3 eV, the lowest energy that is looked at, so no onset is given. A clear window, in which it stays under 1 just above the plasmon, is looked for only where the plasmon lies under 5 eV.", "At 633 nm, by axis, ε is −1.9 + 18i along a, −3.4 + 23i along b and 2.8 + 17i along c. Depending on the polarisation, it reflects 54% along a, 59% along b and 48% along c, a contrast of 11 points.", "The absorption of a small sphere of it in water has no strong, clear peak between 0.5 and 5 eV, but rises to 62 μm² per μm³ by 5 eV. The sphere's plasmon needs ε₁ near −3.5 and a small ε₂.", "From 4.28 eV to 6.07 eV, ε₁ is negative for one polarisation and positive for another, and that is the widest of several such stretches. But to count as hyperbolic it has to be larger in size than ε₂ in both, and no such range is 0.05 eV wide. Within that stretch it comes nearest at 5.84 eV, where ε is −0.10 + 5.7i along a, 0.93 + 4.3i along b and −0.93 + 4.2i along c."]}, "run_times": {"this_property": ["r²SCAN single point with independent-particle optics (10 atoms, 450 k-points, 225-point k-mesh for the optics, 149 bands, k·p interpolation between the k-points): 2.3 min on 4 vCPUs (AMD EPYC)."]}}